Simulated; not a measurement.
{"formula": "BiPd2F8", "space_group": "C2/m", "property": "magnetic moments under pressure", "method": {"name": "r²SCAN+rVV10, from cells of slightly less and more volume with the shape and atoms relaxed, at 0 K", "program": "dft", "known_error": "In our tests of r²SCAN on three strongly magnetic metals, the net moment's fall with pressure was within 12% of the measured one in two of them, but three times too small in YFe₂, and in 29 crystals whose d ln m/d ln V was 1 or more, another meta-GGA found no magnetic order in half, and typically differed by a factor of two in the rest."}, "notes": ["The values leave out spin–orbit coupling.", "The remaining notes are on the crystal's structure and ground state.", "Without a U, r²SCAN+rVV10 can turn an insulating oxide or halide with moments into a metal.", "r²SCAN+rVV10 can give a metal moments that are too large, or that the real one lacks, and can choose the wrong order."], "structure": {"cell": {"a": 9.106, "b": 7.299, "c": 4.884, "beta": 102.49}, "sites": [["Bi", "2a", 0, 0, 0], ["Pd", "4i", 0.3781, 0, 0.7289], ["F", "4i", 0.1596, 0, 0.7095], ["F", "4i", 0.4038, 0, 0.2455], ["F", "8j", 0.1245, 0.23, 0.2613]], "relaxed_in": "r²SCAN+rVV10", "starting_structure": "a calculated one from the Alexandria database"}, "values": {"log_moment_slope_with_log_volume": 0.67, "hydrostatic_bulk_modulus_GPa": 36.5}, "ground_state": {"method": "r²SCAN+rVV10", "program": "dft", "energy_above_hull_meV_per_atom": 118, "magnetic_order": "antiferromagnetic"}, "notes_on_the_results": {"notes": ["With 2% less and more volume (steps of 0.02 in ln V), and the shape and atoms relaxed, in the same magnetic order, the pressure changes by +0.80 and −0.66 GPa, which is a bulk modulus of 36.5 GPa. Each 1% of volume changes a by 0.73%, b by −0.12% and c by 0.17%, and the angles too.", "The integral of the spin density's size, which is 0.09 μB per atom, changes by −1.49% when squeezed and by +1.19% when stretched, so d ln m/d ln V is 0.67."]}, "run_times": {"this_property": ["r²SCAN+rVV10 relaxation in a fixed cell, 9 runs (11 atoms, 600 k-points, spin-polarised): from 46 s (3 steps) to 2.0 min (6 steps) on 16 vCPUs, summing to 11 min."]}}